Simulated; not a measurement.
{"formula": "Ti6TaNb2", "space_group": "Ibam", "property": "optical response and colour of a metal", "method": {"name": "r²SCAN", "program": "dft", "known_error": "In our tests on 21 metals, its reflectance near 633 nm missed the measured one by 4 percentage points in the median, but by 19 to 28 in copper, TiN and AuAl₂, and in an earlier test by 38 in VN."}, "notes": ["The spectrum is that of independent particles, without local fields or spin–orbit coupling. The free electrons' damping isn't calculated, but taken as 0.1 eV. The transitions between bands are smeared by 0.1 eV, and their lifetimes, which would smooth peaks and dips, are left out.", "A reflectance is a flat surface's at normal incidence, and the colour is that of its mirror reflection in daylight. They and ε are means over polarisations. The film is free-standing and has that mean ε, and the sunlight is AM1.5G. The sphere is far smaller than the wavelength, and a value for a range is a mean over photon energy.", "The lowest plasmon is taken as the first energy at which ε₁ rises through zero with an ε₂ under 2, or under 5 if that zero is sharp. The strongest peak of energy loss can lie far higher. Over 8 eV ε₁ often grazes zero, so the plasmon can be many eV wide, and another zero could have counted. Its energy hasn't been tested against measurement."], "values": {"unscreened_plasma_energy_of_free_electrons_eV": 2.17, "least_unscreened_plasma_energy_over_polarisations_eV": 2.11, "polarisation_of_plasmon_and_onset": "none, as they are those of the mean ε", "lowest_plasmon_eV": 10.39, "interband_onset_eV": null, "reflectance_percent": {"450 nm": 57, "550 nm": 61, "633 nm": 61, "650 nm": 61}, "permittivity_at_633_nm": {"ε1": 0.7, "ε2": 33}, "interband_ε2": {"0.5 eV": 77, "0.75 eV": 53, "1 eV": 45, "1.25 eV": 40, "1.5 eV": 35, "2 eV": 32, "3 eV": 21, "5 eV": 10}, "colour_CIELAB": {"L*": 82, "a*": -1, "b*": 3, "C*": 3}, "sunlight_absorbed_by_an_opaque_piece_percent": 39, "daylight_through_a_10_nm_film_percent": 14, "width_of_hyperbolic_range_eV": 0.0, "absorption_of_a_small_sphere_in_water_um2_per_um3": {"400 to 700 nm": 11, "700 to 1350 nm": 3.5}, "mean_interband_ε2_from_800_to_2500_nm": 48}, "structure": {"cell": {"a": 5.034, "b": 7.455, "c": 16.982}, "sites": [["Ti", "8h", 0, 0, 0.0855], ["Ti", "16k", 0.0821, 0.3232, 0.1673], ["Ta", "4a", 0, 0, 0.25], ["Nb", "8j", 0.0963, 0.6709, 0]], "relaxed_in": "r²SCAN", "starting_structure": "a calculated one from the Alexandria database"}, "ground_state": {"method": "r²SCAN", "program": "dft", "energy_above_hull_meV_per_atom": 67, "magnetic_order": "none"}, "notes_on_the_results": {"notes": ["The free electrons' plasma energy is 2.17 eV (2.1 along a, 2.1 along b and 2.3 along c). The mean ε₁ first rises through zero at 0.46 eV, but with an ε₂ of 85 that is too damped to count as a plasmon. The lowest zero that is sharp, or has little loss, is the plasmon at 10.39 eV.", "The mean ε₂ of the transitions between bands is already over 1 at 0.3 eV, the lowest energy that is looked at, so no onset is given. A clear window, in which it stays under 1 just above the plasmon, is looked for only where the plasmon lies under 5 eV.", "At 633 nm, by axis, ε is 0.79 + 35i along a, −1.3 + 32i along b and 2.7 + 30i along c. Depending on the polarisation, it reflects 62% along a, 62% along b and 59% along c, a contrast of 3 points.", "The absorption of a small sphere of it in water has no strong, clear peak between 0.5 and 5 eV, but rises to 48 μm² per μm³ by 5 eV. The sphere's plasmon needs ε₁ near −3.5 and a small ε₂.", "From 1.55 eV to 2.28 eV, ε₁ is negative for one polarisation and positive for another, and that is the widest of several such stretches. But to count as hyperbolic it has to be larger in size than ε₂ in both, and no such range is 0.05 eV wide. Within that stretch it comes nearest at 2.21 eV, where ε is −2.5 + 30i along a, −1.3 + 31i along b and 2.3 + 28i along c."]}, "run_times": {"this_property": ["r²SCAN single point with independent-particle optics (18 atoms, 200 k-points, 100-point k-mesh for the optics, 296 bands, k·p interpolation between the k-points): 73 s on 16 vCPUs (Intel Xeon)."]}}